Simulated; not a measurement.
{"formula": "Sc2HfSe4", "space_group": "Cmmm", "property": "plasma frequency and Fermi velocity", "method": {"name": "r²SCAN", "program": "The DFT code and BoltzTraP2 26.3.1", "known_error": "In our tests on 28 metals, its plasma frequencies missed the measured ones by 13% in the median and were mostly too high, most of all in the magnets Fe and FeSn, at 1.7 and 2.6 times the measured."}, "notes": ["BoltzTraP2 interpolated the bands from 11034 irreducible k-points. The sums over the Fermi surface are at 300 K, without spin–orbit coupling. The plasma frequency is Drude's, unscreened. All electrons are taken to have one mean free path λ, which isn't calculated. Correlations that make electrons heavier are left out."], "structure": {"cell": {"a": 7.746, "b": 10.721, "c": 3.791}, "sites": [["Sc", "4e", 0.25, 0.25, 0], ["Hf", "2c", 0.5, 0, 0.5], ["Se", "4g", 0.2514, 0, 0], ["Se", "4j", 0, 0.2452, 0.5]], "relaxed_in": "r²SCAN", "starting_structure": "a calculated one, made by putting other elements into a structure from the Materials Project or the Crystallography Open Database and relaxing it with the learned potential PET-OMat"}, "values": {"plasma_frequency_eV": 3.96, "rms_fermi_velocity_1e5_m_per_s": 5.33, "resistivity_times_mean_free_path_1e-16_ohm_m2": 17.7, "lowest_plasma_frequency_eV": 3.58, "highest_plasma_frequency_eV": 4.45, "resistivity_times_mean_free_path_along_best_axis_1e-16_ohm_m2": 14.5, "resistivity_times_mean_free_path_along_worst_axis_1e-16_ohm_m2": 21.5}, "ground_state": {"method": "r²SCAN", "program": "dft", "energy_above_hull_meV_per_atom": 20, "magnetic_order": "none"}, "notes_on_the_results": {"notes": ["The plasma frequency is 4.45 eV along c, 3.80 along b and 3.58 along a, with a root mean square of 3.96. On their own k-mesh, these sums have 0.47 states per eV and atom at the Fermi level.", "The resistivity times λ is 14.5 × 10⁻¹⁶ Ω m² along c, 18.5 along b and 21.5 along a, with a harmonic mean of 17.7."]}, "run_times": {"this_property": ["r²SCAN single point with band energies (7 atoms, 288 k-points, bands at 88 k-points): 18 s on 4 vCPUs (AMD EPYC).", "r²SCAN single point with band energies, 15 runs (7 atoms, 288 k-points): from 8 s (bands at 230 k-points) to 35 s (bands at 2,207 k-points) on 16 vCPUs (AMD EPYC), summing to 5.2 min.", "BoltzTraP2, band interpolation and Boltzmann transport, 4 runs (7 atoms, 4 bands): from 3 s (88 irreducible k-points) to 14 s (1,458 irreducible k-points) on 4 vCPUs (AMD EPYC), summing to 25 s.", "BoltzTraP2, band interpolation and Boltzmann transport, 2 runs (7 atoms, 4 bands): 47 s (4,069 irreducible k-points) and 6.7 min (11,034 irreducible k-points) on 32 vCPUs.", "Together these used 5.4 vCPU-hours."]}}